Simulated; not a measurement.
{"series": "Core levels after adsorption of hexyne on Ru(0001)", "what_changes": "how the surface is ended", "about": "These values are gathered from the members' own records, and the series may have further members that aren't given here. A pair of members is compared in the methods that have both. The methods disagree on it if two put it in opposite orders, each by more than any stated margin, and it's otherwise too close to tell if one is within that margin. Signs are counted likewise. A percentage is null where the mean size is within the margin. Agreement between methods doesn't show that they're right.", "quantities": [{"quantity": "C 1s binding energy from the Fermi level, in eV", "methods_and_checks": ["Plane-wave PAW DFT in VASP 6.6.1, as the difference of total energies with and without a core hole, corrected on a surface for the hole's periodic images. Each functional takes the same structure, which r²SCAN+rVV10 in our DFT code relaxed, mostly from a learned potential's proposal. Each element's binding energies are tied to one measured line, so the functionals' agreement on their size shows little, and it's their changes between members that test them. The runs have a frozen core, and on our test molecules r²SCAN's 2p shifts of Al, Si, P and S were on average 6 to 7% larger than all-electron PySCF's, by up to 0.6 eV, and some metals' were off by as large a share or more. A small shift whose initial- and final-state parts nearly cancel can be off by a larger one. A member with unlike atoms of an element gives the sort that its note names. Unless the quantity names an element, that atom can be of another element from one member to the next, as the one that binds comes first. Outside metals each face has its own zero, its vacuum level, so a change of binding energy between faces includes that of their potentials, and spectra wouldn't show it as it stands. Members can differ in their site and coverage, and their own records have the known errors."], "members": [{"member": "bare Ru(0001)", "note": "1s of C in hexyne, bonded to 2 C, and to 3 Ru of the surface; its sort is unchecked against measurements", "r²SCAN": 284.01, "RPBE": 284.06, "PBEsol": 284.26}, {"member": "Ru(0001), with a full layer of H in fcc hollows", "note": "1s of C in hexyne, bonded to 2 C, and to 2 Ru of the surface; its sort is unchecked against measurements", "r²SCAN": 283.52, "RPBE": 283.6, "PBEsol": 283.79}, {"member": "Ru(0001), with a quarter layer of O in hcp hollows (2×2)", "note": "1s of C in hexyne, bonded to 2 C, and to 2 Ru of the surface; its sort is unchecked against measurements", "r²SCAN": 283.54, "RPBE": 283.61, "PBEsol": 283.8}], "agreement": {"margin": 0.1, "all methods": {"on_each_member's_sign": {"agree": 3, "disagree": 0}, "on_each_pair's_order": {"agree": 2, "disagree": 0, "too_close_to_tell": 1}}, "RPBE against r²SCAN": {"on_each_member's_sign": {"agree": 3, "disagree": 0}, "on_each_pair's_order": {"agree": 2, "disagree": 0, "too_close_to_tell": 1}, "mean_difference": 0.0667, "mean_absolute_difference_as_percent_of_the_mean_size": 0.0, "mean_absolute_difference_in_changes_between_members_as_percent_of_their_mean_size": 6.1}, "PBEsol against r²SCAN": {"on_each_member's_sign": {"agree": 3, "disagree": 0}, "on_each_pair's_order": {"agree": 2, "disagree": 0, "too_close_to_tell": 1}, "mean_difference": 0.26, "mean_absolute_difference_as_percent_of_the_mean_size": 0.1, "mean_absolute_difference_in_changes_between_members_as_percent_of_their_mean_size": 4.1}}}, {"quantity": "shift from free hexyne's C bonded to 2 C, in eV", "methods_and_checks": ["Plane-wave PAW DFT in VASP 6.6.1, as the difference of total energies with and without a core hole, corrected on a surface for the hole's periodic images. Each functional takes the same structure, which r²SCAN+rVV10 in our DFT code relaxed, mostly from a learned potential's proposal. Each element's binding energies are tied to one measured line, so the functionals' agreement on their size shows little, and it's their changes between members that test them. The runs have a frozen core, and on our test molecules r²SCAN's 2p shifts of Al, Si, P and S were on average 6 to 7% larger than all-electron PySCF's, by up to 0.6 eV, and some metals' were off by as large a share or more. A small shift whose initial- and final-state parts nearly cancel can be off by a larger one. A member with unlike atoms of an element gives the sort that its note names. Unless the quantity names an element, that atom can be of another element from one member to the next, as the one that binds comes first. Outside metals each face has its own zero, its vacuum level, so a change of binding energy between faces includes that of their potentials, and spectra wouldn't show it as it stands. Members can differ in their site and coverage, and their own records have the known errors."], "members": [{"member": "bare Ru(0001)", "note": "1s of C in hexyne, bonded to 2 C, and to 3 Ru of the surface; counted from free hexyne's C bonded to 2 C; its sort is unchecked against measurements", "r²SCAN": -0.75, "RPBE": -0.77, "PBEsol": -0.5}, {"member": "Ru(0001), with a full layer of H in fcc hollows", "note": "1s of C in hexyne, bonded to 2 C, and to 2 Ru of the surface; counted from free hexyne's C bonded to 2 C; its sort is unchecked against measurements", "r²SCAN": -1.28, "RPBE": -1.26, "PBEsol": -1.11}, {"member": "Ru(0001), with a quarter layer of O in hcp hollows (2×2)", "note": "1s of C in hexyne, bonded to 2 C, and to 2 Ru of the surface; counted from free hexyne's C bonded to 2 C; its sort is unchecked against measurements", "r²SCAN": -1.05, "RPBE": -1.07, "PBEsol": -0.83}], "agreement": {"margin": 0.1, "all methods": {"on_each_member's_sign": {"agree": 3, "disagree": 0}, "on_each_pair's_order": {"agree": 3, "disagree": 0}}, "RPBE against r²SCAN": {"on_each_member's_sign": {"agree": 3, "disagree": 0}, "on_each_pair's_order": {"agree": 3, "disagree": 0}, "mean_difference": -0.00667, "mean_absolute_difference_as_percent_of_the_mean_size": 1.9, "mean_absolute_difference_in_changes_between_members_as_percent_of_their_mean_size": 7.5}, "PBEsol against r²SCAN": {"on_each_member's_sign": {"agree": 3, "disagree": 0}, "on_each_pair's_order": {"agree": 3, "disagree": 0}, "mean_difference": 0.213, "mean_absolute_difference_as_percent_of_the_mean_size": 20.8, "mean_absolute_difference_in_changes_between_members_as_percent_of_their_mean_size": 15.1}}}, {"quantity": "shift from free hexyne's C bonded to 2 H and 2 C, in eV", "methods_and_checks": ["Plane-wave PAW DFT in VASP 6.6.1, as the difference of total energies with and without a core hole, corrected on a surface for the hole's periodic images. Each functional takes the same structure, which r²SCAN+rVV10 in our DFT code relaxed, mostly from a learned potential's proposal. Each element's binding energies are tied to one measured line, so the functionals' agreement on their size shows little, and it's their changes between members that test them. The runs have a frozen core, and on our test molecules r²SCAN's 2p shifts of Al, Si, P and S were on average 6 to 7% larger than all-electron PySCF's, by up to 0.6 eV, and some metals' were off by as large a share or more. A small shift whose initial- and final-state parts nearly cancel can be off by a larger one. A member with unlike atoms of an element gives the sort that its note names. Unless the quantity names an element, that atom can be of another element from one member to the next, as the one that binds comes first. Outside metals each face has its own zero, its vacuum level, so a change of binding energy between faces includes that of their potentials, and spectra wouldn't show it as it stands. Members can differ in their site and coverage, and their own records have the known errors."], "members": [{"member": "bare Ru(0001)", "note": "1s of C in hexyne, bonded to 2 H and 2 C, and to Ru of the surface; counted from free hexyne's C bonded to 2 H and 2 C; its sort is unchecked against measurements", "r²SCAN": -1.39, "RPBE": -1.5, "PBEsol": -1.28}, {"member": "Ru(0001), with a full layer of H in fcc hollows", "note": "1s of C in hexyne, bonded to 2 H and 2 C; counted from free hexyne's C bonded to 2 H and 2 C; its sort is unchecked against measurements", "r²SCAN": -1.81, "RPBE": -1.86, "PBEsol": -1.75}, {"member": "Ru(0001), with a quarter layer of O in hcp hollows (2×2)", "note": "1s of C in hexyne, bonded to 2 H and 2 C; counted from free hexyne's C bonded to 2 H and 2 C; its sort is unchecked against measurements", "r²SCAN": -1.44, "RPBE": -1.51, "PBEsol": -1.31}], "agreement": {"margin": 0.1, "all methods": {"on_each_member's_sign": {"agree": 3, "disagree": 0}, "on_each_pair's_order": {"agree": 2, "disagree": 0, "too_close_to_tell": 1}}, "RPBE against r²SCAN": {"on_each_member's_sign": {"agree": 3, "disagree": 0}, "on_each_pair's_order": {"agree": 2, "disagree": 0, "too_close_to_tell": 1}, "mean_difference": -0.0767, "mean_absolute_difference_as_percent_of_the_mean_size": 5.0, "mean_absolute_difference_in_changes_between_members_as_percent_of_their_mean_size": 14.3}, "PBEsol against r²SCAN": {"on_each_member's_sign": {"agree": 3, "disagree": 0}, "on_each_pair's_order": {"agree": 2, "disagree": 0, "too_close_to_tell": 1}, "mean_difference": 0.1, "mean_absolute_difference_as_percent_of_the_mean_size": 6.5, "mean_absolute_difference_in_changes_between_members_as_percent_of_their_mean_size": 16.7}}}, {"quantity": "shift from free hexyne's C bonded to 3 H and C, in eV", "methods_and_checks": ["Plane-wave PAW DFT in VASP 6.6.1, as the difference of total energies with and without a core hole, corrected on a surface for the hole's periodic images. Each functional takes the same structure, which r²SCAN+rVV10 in our DFT code relaxed, mostly from a learned potential's proposal. Each element's binding energies are tied to one measured line, so the functionals' agreement on their size shows little, and it's their changes between members that test them. The runs have a frozen core, and on our test molecules r²SCAN's 2p shifts of Al, Si, P and S were on average 6 to 7% larger than all-electron PySCF's, by up to 0.6 eV, and some metals' were off by as large a share or more. A small shift whose initial- and final-state parts nearly cancel can be off by a larger one. A member with unlike atoms of an element gives the sort that its note names. Unless the quantity names an element, that atom can be of another element from one member to the next, as the one that binds comes first. Outside metals each face has its own zero, its vacuum level, so a change of binding energy between faces includes that of their potentials, and spectra wouldn't show it as it stands. Members can differ in their site and coverage, and their own records have the known errors."], "members": [{"member": "bare Ru(0001)", "note": "1s of C in hexyne, bonded to 3 H and C; counted from free hexyne's C bonded to 3 H and C; its sort is unchecked against measurements", "r²SCAN": -1.12, "RPBE": -1.24, "PBEsol": -1.1}, {"member": "Ru(0001), with a full layer of H in fcc hollows", "note": "1s of C in hexyne, bonded to 3 H and C; counted from free hexyne's C bonded to 3 H and C; its sort is unchecked against measurements", "r²SCAN": -1.0, "RPBE": -1.07, "PBEsol": -1.01}, {"member": "Ru(0001), with a quarter layer of O in hcp hollows (2×2)", "note": "1s of C in hexyne, bonded to 3 H and C; counted from free hexyne's C bonded to 3 H and C; its sort is unchecked against measurements", "r²SCAN": -1.02, "RPBE": -1.16, "PBEsol": -0.99}], "agreement": {"margin": 0.1, "all methods": {"on_each_member's_sign": {"agree": 3, "disagree": 0}, "on_each_pair's_order": {"agree": 0, "disagree": 0, "too_close_to_tell": 3}}, "RPBE against r²SCAN": {"on_each_member's_sign": {"agree": 3, "disagree": 0}, "on_each_pair's_order": {"agree": 1, "disagree": 0, "too_close_to_tell": 2}, "mean_difference": -0.11, "mean_absolute_difference_as_percent_of_the_mean_size": 10.5, "mean_absolute_difference_in_changes_between_members_as_percent_of_their_mean_size": null}, "PBEsol against r²SCAN": {"on_each_member's_sign": {"agree": 3, "disagree": 0}, "on_each_pair's_order": {"agree": 0, "disagree": 0, "too_close_to_tell": 3}, "mean_difference": 0.0133, "mean_absolute_difference_as_percent_of_the_mean_size": 1.9, "mean_absolute_difference_in_changes_between_members_as_percent_of_their_mean_size": null}}}, {"quantity": "shift from the substrate's own line, of a surface atom that the species has changed, in eV", "methods_and_checks": ["Plane-wave PAW DFT in VASP 6.6.1, as the difference of total energies with and without a core hole, corrected on a surface for the hole's periodic images. Each functional takes the same structure, which r²SCAN+rVV10 in our DFT code relaxed, mostly from a learned potential's proposal. Each element's binding energies are tied to one measured line, so the functionals' agreement on their size shows little, and it's their changes between members that test them. The runs have a frozen core, and on our test molecules r²SCAN's 2p shifts of Al, Si, P and S were on average 6 to 7% larger than all-electron PySCF's, by up to 0.6 eV, and some metals' were off by as large a share or more. A small shift whose initial- and final-state parts nearly cancel can be off by a larger one. A member with unlike atoms of an element gives the sort that its note names. Unless the quantity names an element, that atom can be of another element from one member to the next, as the one that binds comes first. Outside metals each face has its own zero, its vacuum level, so a change of binding energy between faces includes that of their potentials, and spectra wouldn't show it as it stands. Members can differ in their site and coverage, and their own records have the known errors."], "members": [{"member": "bare Ru(0001)", "note": "3d5/2 of surface Ru bonded to 9 Ru, and to 2 C of the species; its sort is unchecked against measurements", "r²SCAN": -0.16, "RPBE": -0.16, "PBEsol": -0.15}, {"member": "Ru(0001), with a full layer of H in fcc hollows", "note": "3d5/2 of surface Ru bonded to 3 H and 9 Ru, and to C of the species; its sort is unchecked against measurements", "r²SCAN": -0.14, "RPBE": -0.13, "PBEsol": -0.16}, {"member": "Ru(0001), with a quarter layer of O in hcp hollows (2×2)", "note": "3d5/2 of surface Ru bonded to O and 9 Ru, and to C of the species; its sort is unchecked against measurements", "r²SCAN": 0.11, "RPBE": 0.11, "PBEsol": 0.1}], "agreement": {"margin": 0.1, "all methods": {"on_each_member's_sign": {"agree": 2, "disagree": 0, "too_close_to_tell": 1}, "on_each_pair's_order": {"agree": 2, "disagree": 0, "too_close_to_tell": 1}}, "RPBE against r²SCAN": {"on_each_member's_sign": {"agree": 3, "disagree": 0}, "on_each_pair's_order": {"agree": 2, "disagree": 0, "too_close_to_tell": 1}, "mean_difference": 0.00333, "mean_absolute_difference_as_percent_of_the_mean_size": 2.4, "mean_absolute_difference_in_changes_between_members_as_percent_of_their_mean_size": 3.7}, "PBEsol against r²SCAN": {"on_each_member's_sign": {"agree": 2, "disagree": 0, "too_close_to_tell": 1}, "on_each_pair's_order": {"agree": 2, "disagree": 0, "too_close_to_tell": 1}, "mean_difference": -0.00667, "mean_absolute_difference_as_percent_of_the_mean_size": 9.8, "mean_absolute_difference_in_changes_between_members_as_percent_of_their_mean_size": 11.1}}}]}